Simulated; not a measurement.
{"formula": "MgRuPtGa", "space_group": "F-43m", "property": "orbital make-up of the electronic states", "method": {"name": "r²SCAN, with Löwdin's projections of the states", "program": "our DFT code", "known_error": "In our tests on 61 crystals, our DFT code and VASP agreed within 0.05 eV on a centre and 1 point on a share nine times in ten, but another choice of orbitals often changes a share by 10 to 60% of itself, and typically moves a centre by 0.1 eV, or by 0.3 for an early metal's d and 0.7 for a metal's p."}, "notes": ["Our DFT code projects the states on free atoms' orbitals, made orthogonal by Löwdin's method, and our own script averages over energy, so counts and shares are approximate.", "A shell's centre is the mean energy of the middle 80% of its filled states, over all its element's atoms, and its marks are the means around their 10% and 90% points. Its count includes its share of the bonds, so a formally empty shell has one too.", "Energies are from the Fermi level, and states are counted down to −12 eV, or −17 for Ga 4s and Ga 4p. A shell may have gaps between its marks, so its centre is a mean and needn't be a level. Weight in a distant band can pull a mark far out, and the centre too.", "Densities of states are of both spins, and are converged to about 5%, except beside narrow peaks and in dips. Those at the Fermi level are averaged over about 0.1 eV, so beside a steep edge they take in its tail.", "The rest of the states lies in shells that aren't named, such as most elements' outer s, or in no orbital, as between the atoms. Most metals' empty p shells aren't projected on, so their neighbours' counts and shares take in part of that weight.", "These states are calculated without spin–orbit coupling, which would split Pt 5d."], "structure": {"cell": {"a": 6.107}, "sites": [["Mg", "4a", 0, 0, 0], ["Ru", "4c", 0.25, 0.25, 0.25], ["Pt", "4d", 0.75, 0.75, 0.75], ["Ga", "4b", 0.5, 0.5, 0.5]], "relaxed_in": "r²SCAN", "starting_structure": "a calculated one from the Alexandria database"}, "values": {"filled_shells": {"Ru 4d": {"electrons_per_atom": 7.8, "centre_eV": -1.71, "lower_mark_eV": -4.5, "upper_mark_eV": -0.6}, "Pt 5d": {"electrons_per_atom": 9.1, "centre_eV": -3.68, "lower_mark_eV": -5.2, "upper_mark_eV": -1.6}, "Ga 4s": {"electrons_per_atom": 1.2, "centre_eV": -7.34, "lower_mark_eV": -9.1, "upper_mark_eV": -2.6}, "Ga 4p": {"electrons_per_atom": 2.5, "centre_eV": -3.87, "lower_mark_eV": -6.3, "upper_mark_eV": -1.2}}, "states_at_the_fermi_level_per_eV_per_atom": 0.3, "mean_states_per_eV_per_atom_in_ranges_from_the_fermi_level": {"−1.5 to 0 eV": 0.95, "−0.3 to 0 eV": 0.35, "0 to 0.3 eV": 0.26, "0 to 1.5 eV": 0.26}, "shares_at_the_fermi_level_percent": {"Ru 4d": 59, "Ga 4p": 14, "Pt 5d": 12, "Ga 4s": 3, "the rest": 13}, "states_at_the_fermi_level_per_eV_per_atom_of_its_element": {"Ru 4d": 0.7, "Pt 5d": 0.14, "Ga 4s": 0.032, "Ga 4p": 0.16}}, "ground_state": {"method": "r²SCAN", "program": "our DFT code", "energy_above_hull_meV_per_atom": 71, "magnetic_order": "none"}, "notes_on_the_results": {"notes": ["Within 1.5 eV of the Fermi level the density of states, per eV and atom and averaged over about 0.1 eV, is highest (2.69) at −1.05 eV. It stays above half of that from −1.18 to −0.83 eV. Within 1.5 eV of the Fermi level it is lowest (0.13) at +0.75 eV."]}, "run_times": {"this_property": ["Our DFT code, r²SCAN single point with density of states (4 atoms, 10×10×10 k-mesh, 19×19×19 k-mesh for the density of states): 36 s on 4 vCPUs (Intel Xeon)."]}}